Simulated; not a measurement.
{"series": "Ions by the loss of Cl from HfFₙCl, in the gas", "what_changes": "the number of F ligands, n", "about": "These values are gathered from the members' own records, and the series may have further members that aren't given here. A pair of members is compared in the methods that have both. The methods disagree on it if two put it in opposite orders, each by more than any stated margin, and it's otherwise too close to tell if one is within that margin. Signs are counted likewise. A percentage is null where the mean size is within the margin. Agreement between methods doesn't show that they're right.", "quantities": [{"quantity": "the threshold at 0 K of dissociative attachment, with the electron on what is lost, in eV", "methods_and_checks": ["A threshold is the least energy that an electron has to bring for the parts at rest, with no barrier or resonance calculated, and a negative one means that the step gives out energy. Single points in PySCF, in a triple-zeta basis with diffuse functions (quadruple zeta for CCSD(T)), on ωB97X-D3(BJ) structures, with a shared spin–orbit shift and, unless the value is vertical, zero-point energy. A member may never have been made. Each ion has the lowest form that any start reached. Other isomers weren't searched for, and may lie lower. Thresholds of attachment aren't checked against measurements."], "members": [{"member": "e⁻ + HfCl → Hf + Cl⁻", "note": "In the reference determinant of B2GP-PLYP-D3(BJ), HfCl is a mixture of spins (⟨S²⟩ is 0.90, against 0.75 for a pure doublet), which makes B2GP-PLYP-D3(BJ) less sure. One determinant may give only part of the spin–orbit lowering of the free Hf, so thresholds that produce it may be too high.", "ωB97M-V": 1.49, "PBE0-D3(BJ)": 1.52, "r²SCAN-D4": 1.54, "B2GP-PLYP-D3(BJ)": 1.57, "CCSD(T)": 1.59}, {"member": "e⁻ + HfFCl → HfF + Cl⁻", "note": "In the reference determinant of CCSD(T), HfFCl is a mixture of spins (⟨S²⟩ is 0.48, against 0.00 for a pure singlet), which makes CCSD(T) less sure.", "ωB97M-V": 1.43, "PBE0-D3(BJ)": 1.52, "r²SCAN-D4": 1.63, "B2GP-PLYP-D3(BJ)": 1.55, "CCSD(T)": 1.45}, {"member": "e⁻ + HfF2Cl → HfF2 + Cl⁻", "ωB97M-V": 1.41, "PBE0-D3(BJ)": 1.72, "r²SCAN-D4": 1.8, "B2GP-PLYP-D3(BJ)": 1.59, "CCSD(T)": 1.38}, {"member": "e⁻ + HfF3Cl → HfF3 + Cl⁻", "ωB97M-V": 1.75, "PBE0-D3(BJ)": 1.71, "r²SCAN-D4": 1.74, "B2GP-PLYP-D3(BJ)": 1.79, "CCSD(T)": 1.76}], "agreement": {"margin": 0.05, "all methods": {"on_each_member's_sign": {"agree": 4, "disagree": 0}, "on_each_pair's_order": {"agree": 2, "disagree": 4}}, "PBE0-D3(BJ) against ωB97M-V": {"on_each_member's_sign": {"agree": 4, "disagree": 0}, "on_each_pair's_order": {"agree": 2, "disagree": 1, "too_close_to_tell": 3}, "mean_difference": 0.0975, "mean_absolute_difference_as_percent_of_the_mean_size": 7.7, "mean_absolute_difference_in_changes_between_members_as_percent_of_their_mean_size": 102.8}, "r²SCAN-D4 against ωB97M-V": {"on_each_member's_sign": {"agree": 4, "disagree": 0}, "on_each_pair's_order": {"agree": 2, "disagree": 3, "too_close_to_tell": 1}, "mean_difference": 0.158, "mean_absolute_difference_as_percent_of_the_mean_size": 10.7, "mean_absolute_difference_in_changes_between_members_as_percent_of_their_mean_size": 125.0}, "B2GP-PLYP-D3(BJ) against ωB97M-V": {"on_each_member's_sign": {"agree": 4, "disagree": 0}, "on_each_pair's_order": {"agree": 3, "disagree": 0, "too_close_to_tell": 3}, "mean_difference": 0.105, "mean_absolute_difference_as_percent_of_the_mean_size": 6.9, "mean_absolute_difference_in_changes_between_members_as_percent_of_their_mean_size": 42.6}, "CCSD(T) against ωB97M-V": {"on_each_member's_sign": {"agree": 4, "disagree": 0}, "on_each_pair's_order": {"agree": 5, "disagree": 0, "too_close_to_tell": 1}, "mean_difference": 0.025, "mean_absolute_difference_as_percent_of_the_mean_size": 2.6, "mean_absolute_difference_in_changes_between_members_as_percent_of_their_mean_size": 37.0}}}, {"quantity": "the threshold at 0 K of dissociative ionisation, in eV", "methods_and_checks": ["A threshold is the least energy that an electron has to bring for the parts at rest, with no barrier or resonance calculated, and a negative one means that the step gives out energy. Single points in PySCF, in a triple-zeta basis with diffuse functions (quadruple zeta for CCSD(T)), on ωB97X-D3(BJ) structures, with a shared spin–orbit shift and, unless the value is vertical, zero-point energy. A member may never have been made. Each ion has the lowest form that any start reached. Other isomers weren't searched for, and may lie lower. The check that follows covers only the members that are marked as within it. On 16 measured thresholds of dissociative ionisation (of halomethanes, three hydrides and three carbonyls), ωB97M-V is off by a mean of 0.25 eV (2.1%), which passes the limit of 3% that was set beforehand, as do its trends."], "members": [{"member": "e⁻ + HfCl → Hf⁺ + Cl + 2 e⁻", "note": "The spin–orbit shift, which is only rough for a transition metal's ions, is 0.19 eV for this value. In the reference determinant of B2GP-PLYP-D3(BJ), HfCl is a mixture of spins (⟨S²⟩ is 0.90, against 0.75 for a pure doublet), which makes B2GP-PLYP-D3(BJ) less sure. Its own record has more doubts.", "ωB97M-V": 11.53, "PBE0-D3(BJ)": 11.62, "r²SCAN-D4": 11.66, "B2GP-PLYP-D3(BJ)": 11.58, "CCSD(T)": 11.55}, {"member": "e⁻ + HfFCl → HfF⁺ + Cl + 2 e⁻", "note": "In the reference determinant of CCSD(T), HfFCl is a mixture of spins (⟨S²⟩ is 0.48, against 0.00 for a pure singlet), which makes CCSD(T) less sure. In ωB97M-V, HfF⁺ is a mixture of spins (⟨S²⟩ is 0.38, against 0.00 for a pure singlet), and no energy is corrected for that.", "ωB97M-V": 12.17, "PBE0-D3(BJ)": 12.16, "r²SCAN-D4": 12.22, "B2GP-PLYP-D3(BJ)": 12.21, "CCSD(T)": 12.19}, {"member": "e⁻ + HfF2Cl → HfF2⁺ + Cl + 2 e⁻", "ωB97M-V": 12.77, "PBE0-D3(BJ)": 12.76, "r²SCAN-D4": 12.85, "B2GP-PLYP-D3(BJ)": 12.78, "CCSD(T)": 12.77}, {"member": "e⁻ + HfF3Cl → HfF3⁺ + Cl + 2 e⁻", "ωB97M-V": 13.33, "PBE0-D3(BJ)": 13.28, "r²SCAN-D4": 13.36, "B2GP-PLYP-D3(BJ)": 13.35, "CCSD(T)": 13.32}], "agreement": {"margin": 0.05, "all methods": {"on_each_member's_sign": {"agree": 4, "disagree": 0}, "on_each_pair's_order": {"agree": 6, "disagree": 0}}, "PBE0-D3(BJ) against ωB97M-V": {"on_each_member's_sign": {"agree": 4, "disagree": 0}, "on_each_pair's_order": {"agree": 6, "disagree": 0}, "mean_difference": 0.005, "mean_absolute_difference_as_percent_of_the_mean_size": 0.3, "mean_absolute_difference_in_changes_between_members_as_percent_of_their_mean_size": 7.0}, "r²SCAN-D4 against ωB97M-V": {"on_each_member's_sign": {"agree": 4, "disagree": 0}, "on_each_pair's_order": {"agree": 6, "disagree": 0}, "mean_difference": 0.0725, "mean_absolute_difference_as_percent_of_the_mean_size": 0.6, "mean_absolute_difference_in_changes_between_members_as_percent_of_their_mean_size": 5.5}, "B2GP-PLYP-D3(BJ) against ωB97M-V": {"on_each_member's_sign": {"agree": 4, "disagree": 0}, "on_each_pair's_order": {"agree": 6, "disagree": 0}, "mean_difference": 0.03, "mean_absolute_difference_as_percent_of_the_mean_size": 0.2, "mean_absolute_difference_in_changes_between_members_as_percent_of_their_mean_size": 2.3}, "CCSD(T) against ωB97M-V": {"on_each_member's_sign": {"agree": 4, "disagree": 0}, "on_each_pair's_order": {"agree": 6, "disagree": 0}, "mean_difference": 0.0075, "mean_absolute_difference_as_percent_of_the_mean_size": 0.1, "mean_absolute_difference_in_changes_between_members_as_percent_of_their_mean_size": 1.8}}}, {"quantity": "the threshold at 0 K of dissociative attachment, with the electron on what remains, in eV", "methods_and_checks": ["A threshold is the least energy that an electron has to bring for the parts at rest, with no barrier or resonance calculated, and a negative one means that the step gives out energy. Single points in PySCF, in a triple-zeta basis with diffuse functions (quadruple zeta for CCSD(T)), on ωB97X-D3(BJ) structures, with a shared spin–orbit shift and, unless the value is vertical, zero-point energy. A member may never have been made. Each ion has the lowest form that any start reached. Other isomers weren't searched for, and may lie lower. Thresholds of attachment aren't checked against measurements."], "members": [{"member": "e⁻ + HfFCl → HfF⁻ + Cl", "note": "In the reference determinant of CCSD(T), HfFCl is a mixture of spins (⟨S²⟩ is 0.48, against 0.00 for a pure singlet), which makes CCSD(T) less sure.", "ωB97M-V": 5.03, "PBE0-D3(BJ)": 4.83, "r²SCAN-D4": 4.91, "B2GP-PLYP-D3(BJ)": 5.02, "CCSD(T)": 4.86}, {"member": "e⁻ + HfF2Cl → HfF2⁻ + Cl", "ωB97M-V": 4.2, "PBE0-D3(BJ)": 4.32, "r²SCAN-D4": 4.52, "B2GP-PLYP-D3(BJ)": 4.27, "CCSD(T)": 4.14}, {"member": "e⁻ + HfF3Cl → HfF3⁻ + Cl", "ωB97M-V": 4.09, "PBE0-D3(BJ)": 4.11, "r²SCAN-D4": 4.29, "B2GP-PLYP-D3(BJ)": 4.07, "CCSD(T)": 3.96}], "agreement": {"margin": 0.05, "all methods": {"on_each_member's_sign": {"agree": 3, "disagree": 0}, "on_each_pair's_order": {"agree": 3, "disagree": 0}}, "PBE0-D3(BJ) against ωB97M-V": {"on_each_member's_sign": {"agree": 3, "disagree": 0}, "on_each_pair's_order": {"agree": 3, "disagree": 0}, "mean_difference": -0.02, "mean_absolute_difference_as_percent_of_the_mean_size": 2.6, "mean_absolute_difference_in_changes_between_members_as_percent_of_their_mean_size": 34.0}, "r²SCAN-D4 against ωB97M-V": {"on_each_member's_sign": {"agree": 3, "disagree": 0}, "on_each_pair's_order": {"agree": 3, "disagree": 0}, "mean_difference": 0.133, "mean_absolute_difference_as_percent_of_the_mean_size": 4.8, "mean_absolute_difference_in_changes_between_members_as_percent_of_their_mean_size": 46.8}, "B2GP-PLYP-D3(BJ) against ωB97M-V": {"on_each_member's_sign": {"agree": 3, "disagree": 0}, "on_each_pair's_order": {"agree": 3, "disagree": 0}, "mean_difference": 0.0133, "mean_absolute_difference_as_percent_of_the_mean_size": 0.8, "mean_absolute_difference_in_changes_between_members_as_percent_of_their_mean_size": 9.6}, "CCSD(T) against ωB97M-V": {"on_each_member's_sign": {"agree": 3, "disagree": 0}, "on_each_pair's_order": {"agree": 3, "disagree": 0}, "mean_difference": -0.12, "mean_absolute_difference_as_percent_of_the_mean_size": 2.7, "mean_absolute_difference_in_changes_between_members_as_percent_of_their_mean_size": 11.7}}}]}